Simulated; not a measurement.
{"material": "amorphous SiO₂/largely crystalline HfO₂ with an oxide layer of 50% Al and 50% Tm", "family": "dipole layers between amorphous silica and largely crystalline hafnia", "design": {"dopant": "Tm", "codopant": "Al", "share": 50}, "added_cations_1e14_per_cm2": {"Al": 3.63, "Tm": 3.63}, "method": "Learned potentials made this structure. NEP89 quenched the two films, and PET-MAD relaxed them, and then, with every mass set to 25 u, melted the middle of the stack at 5000 K, held it at 3200 K for 4.5 ps, cooled it to 1400 K in 9 ps and then to 100 K, and relaxed it. r²SCAN in our DFT code at 500 eV (PAW, Γ point, dipole correction) then relaxed it for up to 12 steps, towards 0.12 eV/Å. Atoms tagged 0 stayed where the potentials put them, and those tagged 2 moved as one body. The undoped stacks' and crystalline oxides' values were calculated beforehand in our DFT code, with the same PAW files. A threshold shift is the vacuum step of a blank, which is the same stack with a layer of HfO₂, less this stack's. The learned potential is poor for open 4f shells, so it melted Lu in place of Tm, and only the DFT relaxation tells the two apart. There Tm is trivalent, with its 4f electrons held in the core, so their levels are left out of the gap.", "check_against_measurements": "This method missed its check: for six elements, differences between mean shifts were 0.32 V off, where 0.25 was allowed and predicting no change gives 0.44. That supports a large change's direction, and not its size. The other quantities are unchecked. Measured with Al alone, in other stacks: +40 mV for each 10¹⁴/cm² (Suarez-Segovia et al., IEEE Electron Device Letters), and +0.12 V for 0.56 nm of its oxide (Zheng et al., IEEE Transactions on Electron Devices, 2022). No measured shift was compared for Tm.", "limits": "There is no silicon channel, gate metal or fixed charge, and the layer was put at the interface by hand. The potentials have no explicit long-range electrostatics. PET-MAD's energies favour large dipoles more than r²SCAN's do, so it probably exaggerates differences between layers. The slab's free faces can set its gap. The melt's height is fixed by an assumed volume for each oxide, which the added thickness mostly repeats.", "note": "This is one small glass. Its step scatters from glass to glass by 0.6 to 1.2 V, depending on the layer, so only the mean of many is a prediction. A state's shares are as our DFT code divides it among the atoms, and another division would give other shares.", "caution": "Some of these results are doubtful; see the notes after them.", "zero_of_the_shifts": "The blank only adds HfO₂ to HfO₂, which should shift nothing, yet its vacuum step lies 0.26 ± 0.05 V from that of the stack with no layer, for an unknown cause. So the zero of these shifts is unsure by about that much, and those from the blank were mostly more negative than the measured ones. This layer's mean shift is negative from the blank and positive from the stack with no layer, so the calculation doesn't show which way it moves a threshold.", "threshold_shift_of_all_cells_V": {"mean": -0.088, "standard_error": 0.086, "cells": 127, "mean_from_the_stack_with_no_layer": 0.173}, "r2SCAN": {"vacuum_step_hafnia_less_silica_eV": -0.05, "slab_gap_eV": 3.492, "highest_filled_state_shares": {"Si": 0.0, "O": 0.94, "Hf": 0.06, "Tm": 0.0, "Al": 0.0}, "lowest_empty_state_shares": {"Si": 0.03, "O": 0.55, "Hf": 0.33, "Tm": 0.05, "Al": 0.03}, "threshold_shift_V": -1.111, "largest_force_left_eV_per_angstrom": 0.085, "dopants": {"Al": {"effective_coordination_number": 3.93, "oxygen_bond_angstrom": 1.772, "share_of_its_oxygens_on_Si": 0.64, "share_of_its_oxygens_on_Hf": 0.29}, "Tm": {"effective_coordination_number": 5.42, "oxygen_bond_angstrom": 2.218, "share_of_its_oxygens_on_Si": 0.65, "share_of_its_oxygens_on_Hf": 0.5}}, "Si_O_Si_bridges": 38, "oxygens_on_one_Si": 21, "O_O_bonds": 0}, "structure_from_the_learned_potentials": {"cell_angstrom": [10.5, 10.5, 29.0], "elements": "Si Si O O Si O Si O Si Si O O O O O O Si O O Si O O Si O O O O O Si O O O O Si O O Si Si O O Si O Si Si O O Si Si O O O O O O Si O O O O O O O Si O O Si O Si Si O O Si O O O O O O Hf O Hf O O O Hf O O O O O O O Hf O O Hf O O O Hf O Hf Hf Hf Hf O Hf O Hf Hf O Hf O O O O O Hf O O Hf Hf O O Hf Hf O O O O O O O O O Hf Hf O O O Hf O Hf Hf O O Tm O O O Al Tm Al O O Al O O Tm Al O Tm O O", "tags": "01010000111000011101111001001111111001100001110001010110001110011110111022211112211121111122122211112122122121122121211221212111121112221121111211111111111111111111", "positions_angstrom": [[4.026, 0.804, 6.076], [7.624, 3.554, 12.025], [7.85, 9.579, 5.229], [7.678, 6.992, 9.813], [6.425, 9.243, 5.987], [7.815, 1.216, 8.443], [9.622, 6.257, 5.905], [5.628, 2.714, 8.723], [4.661, 8.274, 10.618], [2.841, 2.567, 10.667], [7.769, 5.147, 12.004], [0.784, 2.546, 5.385], [5.471, 4.987, 5.436], [0.204, 5.222, 5.204], [9.85, 6.064, 7.523], [3.019, 7.714, 10.491], [6.854, 1.98, 9.502], [1.874, 9.546, 9.013], [6.724, 6.075, 7.497], [6.354, 6.537, 8.991], [0.179, 4.47, 9.829], [3.583, 3.842, 10.067], [0.825, 4.508, 11.336], [9.876, 7.841, 5.558], [8.093, 5.905, 5.395], [3.852, 1.742, 11.6], [2.8, 4.302, 5.324], [1.184, 4.244, 7.397], [3.653, 5.359, 14.788], [6.14, 0.882, 10.429], [1.411, 6.632, 8.748], [2.154, 1.728, 9.503], [5.561, 0.486, 12.975], [4.778, 4.066, 8.985], [5.698, 5.202, 9.679], [3.598, 0.368, 7.609], [8.024, 10.09, 8.353], [1.603, 8.035, 9.659], [5.241, 7.706, 9.187], [4.524, 2.376, 5.919], [1.084, 0.961, 5.688], [5.212, 10.276, 5.603], [9.383, 9.387, 5.799], [7.863, 8.334, 10.715], [8.705, 2.794, 12.931], [1.868, 5.67, 11.454], [1.238, 4.073, 5.785], [2.177, 0.593, 8.398], [4.113, 4.438, 7.576], [6.214, 4.092, 18.424], [6.049, 7.687, 5.589], [0.417, 8.055, 10.721], [2.629, 0.649, 5.207], [8.394, 9.545, 9.806], [9.562, 3.026, 16.465], [6.734, 9.429, 7.589], [9.28, 9.691, 7.404], [1.032, 0.646, 7.275], [7.622, 2.977, 10.497], [1.592, 3.002, 11.675], [8.585, 8.178, 12.158], [10.432, 10.447, 5.106], [4.257, 4.004, 6.019], [4.144, 9.808, 10.892], [3.904, 5.376, 13.2], [7.216, 0.276, 15.736], [2.096, 5.298, 15.17], [0.467, 5.274, 8.417], [4.977, 0.538, 11.463], [6.372, 8.803, 11.233], [0.652, 0.388, 13.584], [6.55, 6.152, 5.902], [5.468, 9.761, 23.082], [7.933, 8.342, 21.739], [2.918, 9.884, 23.195], [0.022, 0.387, 18.425], [0.733, 6.562, 17.104], [0.243, 1.067, 21.215], [0.657, 8.984, 18.007], [10.441, 9.912, 23.238], [9.769, 1.338, 22.885], [10.241, 7.086, 14.721], [0.228, 8.241, 21.217], [0.864, 3.11, 14.346], [9.536, 4.675, 22.752], [9.304, 8.187, 18.144], [4.037, 6.782, 15.478], [7.238, 7.115, 16.912], [8.552, 2.8, 17.701], [0.185, 4.913, 21.031], [3.029, 6.542, 23.123], [7.958, 4.49, 21.568], [4.461, 4.361, 19.184], [0.533, 3.001, 23.032], [8.402, 6.367, 23.213], [6.689, 9.946, 21.512], [0.497, 3.606, 16.981], [9.07, 4.242, 15.419], [5.364, 4.89, 21.054], [2.289, 3.269, 16.06], [5.497, 1.285, 21.276], [3.612, 8.041, 19.105], [4.172, 8.224, 22.633], [1.862, 2.997, 21.506], [5.604, 7.853, 16.134], [2.685, 8.251, 21.219], [1.574, 9.947, 21.589], [2.575, 8.346, 17.3], [4.224, 1.038, 22.886], [8.659, 0.992, 18.8], [0.512, 9.334, 16.005], [9.595, 8.017, 22.79], [0.342, 6.427, 23.094], [7.388, 6.431, 19.739], [2.763, 4.789, 21.278], [7.587, 9.968, 19.652], [5.75, 1.728, 23.894], [2.209, 1.418, 18.909], [2.12, 9.858, 19.411], [8.62, 2.947, 23.594], [6.898, 6.316, 21.695], [0.952, 4.994, 18.644], [8.008, 0.857, 22.164], [8.159, 2.401, 20.11], [4.292, 4.925, 22.787], [7.938, 4.204, 19.306], [5.403, 8.615, 18.015], [2.061, 7.543, 13.429], [4.349, 6.324, 18.846], [3.449, 3.002, 22.956], [6.042, 9.652, 15.366], [8.384, 10.207, 14.668], [10.315, 4.884, 12.54], [5.521, 6.754, 23.07], [2.702, 1.133, 21.364], [1.656, 6.451, 21.525], [5.123, 2.283, 14.105], [1.766, 6.694, 19.451], [5.981, 4.28, 23.574], [1.152, 3.03, 19.537], [1.624, 7.416, 15.499], [5.246, 8.403, 20.793], [7.375, 8.143, 18.733], [6.81, 2.795, 22.654], [6.497, 7.275, 14.264], [7.68, 0.133, 17.236], [6.03, 5.826, 12.83], [9.734, 1.597, 15.78], [9.424, 5.176, 18.365], [2.786, 4.378, 17.747], [1.585, 1.799, 13.471], [0.031, 7.169, 12.574], [3.045, 6.725, 12.179], [3.146, 1.948, 14.26], [6.1, 3.44, 12.778], [9.81, 3.775, 13.852], [2.488, 1.557, 16.997], [3.738, 2.512, 19.462], [9.225, 6.356, 16.482], [10.172, 0.091, 14.992], [4.755, 7.233, 11.9], [6.984, 9.119, 13.37], [4.367, 3.973, 15.299], [6.498, 1.678, 15.342]]}, "structure_after_r2SCAN": {"cell_angstrom": [10.5, 10.5, 29.0], "elements": "Si Si O O Si O Si O Si Si O O O O O O Si O O Si O O Si O O O O O Si O O O O Si O O Si Si O O Si O Si Si O O Si Si O O O O O O Si O O O O O O O Si O O Si O Si Si O O Si O O O O O O Hf O Hf O O O Hf O O O O O O O Hf O O Hf O O O Hf O Hf Hf Hf Hf O Hf O Hf Hf O Hf O O O O O Hf O O Hf Hf O O Hf Hf O O O O O O O O O Hf Hf O O O Hf O Hf Hf O O Tm O O O Al Tm Al O O Al O O Tm Al O Tm O O", "tags": "01010000111000011101111001001111111001100001110001010110001110011110111022211112211121111122122211112122122121122121211221212111121112221121111211111111111111111111", "positions_angstrom": [[4.026, 0.804, 6.076], [7.503, 3.352, 12.109], [7.85, 9.579, 5.229], [7.623, 6.978, 9.782], [6.425, 9.243, 5.987], [7.815, 1.216, 8.443], [9.622, 6.257, 5.905], [5.628, 2.714, 8.723], [4.542, 8.232, 10.606], [2.815, 2.586, 10.684], [7.655, 4.95, 12.176], [0.784, 2.546, 5.385], [5.471, 4.987, 5.436], [0.204, 5.222, 5.204], [9.85, 6.064, 7.523], [2.896, 7.689, 10.548], [6.832, 1.951, 9.502], [1.827, 9.546, 9.02], [6.724, 6.075, 7.497], [6.297, 6.513, 8.982], [0.08, 4.494, 9.8], [3.595, 3.855, 10.087], [0.71, 4.46, 11.326], [9.876, 7.841, 5.558], [8.093, 5.905, 5.395], [3.849, 1.724, 11.59], [2.8, 4.302, 5.324], [1.184, 4.244, 7.397], [3.248, 5.04, 14.643], [6.093, 0.823, 10.363], [1.382, 6.642, 8.761], [2.206, 1.74, 9.475], [5.451, 0.25, 12.865], [4.766, 4.047, 8.99], [5.701, 5.17, 9.712], [3.598, 0.368, 7.609], [8.024, 10.09, 8.353], [1.495, 8.047, 9.682], [5.096, 7.588, 9.182], [4.524, 2.376, 5.919], [1.084, 0.961, 5.688], [5.212, 10.276, 5.603], [9.383, 9.387, 5.799], [7.766, 8.318, 10.691], [8.568, 2.486, 12.926], [1.557, 5.785, 11.499], [1.238, 4.073, 5.785], [2.177, 0.593, 8.398], [4.113, 4.438, 7.576], [5.739, 3.704, 18.397], [6.049, 7.687, 5.589], [0.288, 8.081, 10.725], [2.629, 0.649, 5.207], [8.345, 9.529, 9.815], [9.226, 2.609, 16.456], [6.734, 9.429, 7.589], [9.28, 9.691, 7.404], [1.032, 0.646, 7.275], [7.568, 2.927, 10.526], [1.571, 3.087, 11.56], [8.37, 8.077, 12.168], [10.432, 10.447, 5.106], [4.257, 4.004, 6.019], [4.042, 9.791, 10.722], [3.618, 5.251, 13.088], [6.741, -0.104, 15.738], [1.693, 4.955, 15.047], [0.467, 5.274, 8.417], [4.906, 0.464, 11.357], [6.234, 8.744, 11.103], [0.298, -0.328, 13.869], [6.55, 6.152, 5.902], [5.07, 9.345, 23.087], [7.536, 7.926, 21.744], [2.52, 9.469, 23.2], [-0.428, -0.143, 18.541], [0.325, 6.109, 17.086], [-0.139, 0.674, 21.231], [0.248, 8.373, 18.215], [10.043, 9.496, 23.243], [9.372, 0.922, 22.89], [9.917, 6.78, 14.689], [-0.187, 7.846, 21.219], [0.727, 2.543, 14.353], [9.139, 4.26, 22.757], [8.864, 7.662, 18.185], [3.678, 6.346, 15.519], [6.844, 6.706, 16.886], [8.164, 2.41, 17.659], [-0.215, 4.522, 21.011], [2.632, 6.126, 23.128], [7.56, 4.074, 21.573], [4.02, 3.93, 19.256], [0.136, 2.585, 23.036], [8.005, 5.952, 23.218], [6.292, 9.53, 21.517], [0.138, 3.237, 17.006], [8.873, 3.81, 15.348], [5.0, 4.381, 21.083], [1.969, 3.012, 16.167], [5.1, 0.87, 21.281], [3.258, 7.702, 19.134], [3.775, 7.808, 22.638], [1.465, 2.581, 21.511], [5.246, 7.45, 16.061], [2.288, 7.835, 21.224], [1.176, 9.532, 21.594], [2.183, 7.908, 17.337], [3.827, 0.622, 22.891], [8.225, 0.561, 18.786], [0.04, 8.824, 16.23], [9.197, 7.601, 22.795], [-0.055, 6.012, 23.099], [6.933, 5.984, 19.732], [2.365, 4.374, 21.283], [7.171, 9.527, 19.639], [5.353, 1.312, 23.898], [1.716, 0.99, 18.88], [1.753, 9.439, 19.439], [8.222, 2.532, 23.599], [6.501, 5.9, 21.7], [0.457, 4.624, 18.693], [7.611, 0.442, 22.169], [7.695, 1.981, 20.066], [3.894, 4.509, 22.792], [7.48, 3.785, 19.268], [4.981, 8.118, 17.984], [1.842, 7.421, 13.545], [3.79, 5.907, 19.177], [3.051, 2.586, 22.961], [5.573, 9.29, 15.316], [7.949, 9.801, 14.741], [10.207, 4.614, 12.583], [5.124, 6.338, 23.074], [2.305, 0.717, 21.369], [1.258, 6.036, 21.529], [4.83, 1.944, 14.009], [1.146, 6.421, 19.441], [5.583, 3.865, 23.578], [0.716, 2.628, 19.533], [1.265, 7.084, 15.574], [4.855, 8.022, 20.797], [6.959, 7.69, 18.733], [6.412, 2.379, 22.659], [6.18, 6.89, 14.243], [7.197, -0.259, 17.237], [5.762, 5.567, 12.659], [9.459, 1.143, 15.87], [8.969, 4.774, 18.339], [2.402, 4.082, 17.794], [1.356, 0.965, 14.009], [-0.164, 7.048, 12.576], [2.839, 6.749, 12.224], [3.033, 1.168, 14.236], [5.945, 3.208, 12.771], [9.758, 3.398, 13.81], [2.044, 1.219, 16.961], [3.254, 2.09, 19.441], [8.836, 5.954, 16.393], [9.7, -0.461, 15.215], [4.598, 7.329, 12.032], [6.584, 8.783, 13.319], [3.891, 3.594, 15.089], [6.117, 1.333, 15.325]]}, "notes_on_the_results": {"known_limit": "Where our DFT code holds a lanthanide's 4f shell in the core, it uses pslibrary's PAW files with an added f projector. That projector was set by agreement with VASP, so a repeat in VASP isn't wholly independent. "}, "run_times": ["melt and quench of 2 cells with the learned potential PET-MAD, 64 runs (164 atoms): 3,037 to 5,929 s each on 4 vCPUs (AMD EPYC, Intel Xeon).", "r²SCAN relaxation in our DFT code, 127 runs (164 atoms): 94 to 840 s each on 16 vCPUs (AMD EPYC, Intel Xeon).", "HSE06 single point in our DFT code, 4 runs (164 atoms): 530 to 1,198 s each on 16 vCPUs (AMD EPYC, Intel Xeon)."]}